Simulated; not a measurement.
{"formula": "LaNbO4", "space_group": "C2/c", "property": "the electronic and static permittivities, Born charges and optical vibrations at Γ", "method": {"name": "the dielectric response, starting from the crystal as relaxed in PBE+D3", "program": "our DFT code", "run_in": "PBE+D3", "as_run": ["Our DFT code calculated the response to a field and the vibrations at Γ by perturbation theory in PBE+D3, for the relaxed crystal."], "by_quantity": ["birefringence: PBE+D3, of the electrons alone, at long wavelengths; in size", "refractive index: PBE+D3, of the electrons alone, at long wavelengths"], "in_general": "Perturbation theory gives the electronic permittivity and, except in most magnets, the Born charges. Where it can't take the ground state's functional, another stands in. Harmonic vibrations give the ions' part. Against measurements, r²SCAN's electronic permittivity was typically 5% off (HSE06's 2%), at worst 31% high or 66% low, and the top frequency 3%. Across 120 crystals, r²SCAN's static permittivity was typically 4% off below 20, and 21% above. Our DFT code gives the electrons' response and force constants. A repeat uses VASP. Our own scripts take slopes where runs give only forces or Berry phases, impose symmetry and sum rules, find the modes, and apply Gonze and Lee's formulas."}, "notes": ["Our DFT code calculated the response to a field and the vibrations at Γ by perturbation theory in PBE+D3, for the relaxed crystal."], "structure": {"cell": {"a": 7.402, "b": 11.55, "c": 5.245, "beta": 131.71}, "sites": [["La", "4e", 0, 0.1285, 0.25], ["Nb", "4e", 0, 0.6079, 0.25], ["O", "8f", 0.1508, 0.294, 0.6603], ["O", "8f", 0.2405, 0.4662, 0.1794]], "relaxed_in": "PBE+D3", "starting_structure": "a measured one from the Crystallography Open Database"}, "values": {"electronic_permittivity": 4.75, "static_permittivity": 25.1, "refractive_index": 2.179, "birefringence": 0.097, "lowest_optical_vibration_at_Γ_in_cm⁻¹": 88, "highest_vibration_at_Γ_without_the_longitudinal_shift_in_cm⁻¹": 786, "highest_vibration_at_Γ_with_the_longitudinal_shift_in_cm⁻¹": 809}, "notes_on_the_results": {"notes": ["Electronic permittivity ε∞, with the ions held: 4.56 along b, and from 4.70 to 4.98 in the plane of a and c, with a mean of 4.75. Well below the gap and above the vibrations, the mean gives a refractive index of 2.179, and the birefringence is 0.097.", "Born charges in e, as means over directions: La +4.65, Nb +5.25 (principal values +4.75, +4.96 and +6.05), O1 −2.46 (principal values −4.25, −1.96 and −1.16), O2 −2.49 (principal values −3.95, −1.89 and −1.65).", "Static permittivity, with the ions free and the cell held: 14.8 along b, and from 16.8 to 43.5 in the plane of a and c, with a mean of 25.1. Of the 20.3 that the ions add to the mean, 10.2 comes from the vibration at 88 cm⁻¹ (kinetic energy 86% O) and 1.63 from that at 155 cm⁻¹ (81% O and 18% La). The polar vibrations' mean frequency, weighted by what each adds and taken over inverse squares, is 115 cm⁻¹.", "Optical vibrations at Γ, without the longitudinal shift, run from 88 to 786 cm⁻¹, and number 33. The lowest one's kinetic energy is 86% O, and the highest one's 97% O. With the field that a long polar wave brings, the highest frequency in any direction is 809 cm⁻¹, and that vibration's kinetic energy is 81% O and 18% Nb."]}, "run_times": {"this_calculation": ["Our DFT code, PBE+D3 DFPT Γ-point phonons, permittivity and Born charges with their ground state (12 atoms, 60 k-points, 96-point k-mesh for the field's response in a reduced basis): 61 s on 16 vCPUs (AMD EPYC)."]}}